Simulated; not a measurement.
{"material": "amorphous Sb₁₇Te₈₃", "family": "selector and phase-change alloys", "design": {"base": "Te", "second": "Sb", "second_percent": 17, "third": null, "third_percent": 0, "fourth": null, "fourth_percent": 0}, "nominal_atomic_percent": {"Sb": 17.0, "Te": 83.0}, "method": "One cell of this glass, which learned potentials quenched from the melt and DFT then relaxed. One cell's values scatter about the glass's. The melts were cooled under a load, which was chosen to bring six trial glasses near their measured densities. So fast a quench leaves more disorder than a real glass has, and the composition may really crystallise or unmix. VASP then calculated the cells in r²SCAN+rVV10 at one k-point, without spin. A cell counts as relaxed if no force is over 0.15 eV/Å. A learned potential proposes how the ions follow a strain or a field, and directions in which it slides are pinned. That can leave one cell's modulus a fifth too high. The moduli are Voigt's averages, an upper bound. Neighbours are counted within 0.4 Å of the sum of their covalent radii but not across four-membered rings, and their means are over the atoms. The mean bond length averages each kind of bond's median. The formation energy is from the elements' crystals and molecules, whose runs had their own cutoff and k-meshes, with no correction. The electrons' responses are plain r²SCAN's. The spectrum is of independent electrons on a finer mesh, with the empty bands raised by HSE06's shift. Tauc's line is fitted where α is 100,000 to 400,000 per cm. The index is at 1550 nm, from that spectrum alone. The index leaves out the defects' absorption, below the Tauc gap or under 0.25 eV in r²SCAN. A nearly gapless cell's index can be a fifth from the others'.", "check_against_measurements": {"summary": "Against measurements on chalcogenide films and glasses, this method's mean error, and its root-mean-square error in a change, were: density 3% low and 4% (32 cases, and 1 with no value); Young's modulus 14% low and 20% (32 cases); index 7% high and 11% (18 cases); dielectric constant κ 4% high and 24% (8 cases, and 2 with no value); Tauc gap 22% low and 29% (27 cases). Over amorphous materials of all sorts, they were 1% high and 2% for 50 bond lengths, and 1% high and 13% for 53 coordination numbers. Between like materials the Tauc gap did no better than predicting no change. There were too few cases to judge dielectric constant κ. No formation energy or thermal conductivity was compared.", "properties": {"density": {"bar": "met", "least_change_taken_as_resolved": "10%"}, "Young's modulus": {"bar": "missed, with an error in a change of 20%, against a bar of 13% and 44% for predicting no change", "least_change_taken_as_resolved": "22%"}, "refractive index": {"bar": "missed, with an error in a change of 11%, against a bar of 3.5% and 22% for predicting no change", "least_change_taken_as_resolved": "13%"}, "mean bond length": {"bar": "missed, with an error in a change of 2.7% among films, against a bar of 2% and 22% for predicting no change", "least_change_taken_as_resolved": "4%"}, "mean coordination number": {"bar": "missed, with an error in a change of 13% (15% among films), against a bar of 10% and 69% for predicting no change", "least_change_taken_as_resolved": "17%"}}, "failed": {"Tauc gap, between like materials": "an error in a change of 29%, against a bar of 9% and 24% for predicting no change"}}, "atoms_in_the_cell": {"Sb": 18, "Te": 85}, "density_g_per_cm3": 5.836, "mean_coordination": 2.408, "mean_bond_length_angstrom": 2.877, "formation_energy_ev_per_atom": 0.07, "failures": ["It gave no elastic constants. The learned potential, which proposes the ions' moves, kept sliding into other minima."], "structure_from_the_learned_potential": {"cubic_cell_side_angstrom": 15.19, "positions_angstrom": {"Sb": [[8.198, 2.816, 0.619], [14.508, 1.071, 9.566], [3.078, 3.376, 9.331], [9.104, 6.839, 13.149], [10.452, 9.023, 1.871], [12.426, 8.495, 7.756], [8.571, 11.684, 12.097], [3.46, 10.18, 12.592], [0.598, 4.853, 6.379], [0.654, 10.842, 9.589], [12.244, 10.458, 11.843], [4.85, 12.515, 6.013], [6.855, 3.607, 5.028], [10.025, 11.986, 4.727], [4.657, 6.004, 6.385], [2.15, 7.106, 9.619], [14.195, 2.926, 3.17], [5.362, 0.639, 3.091]], "Te": [[12.616, 15.156, 2.26], [11.907, 5.439, 7.656], [0.581, 5.271, 3.411], [11.881, 2.439, 6.726], [9.293, 7.397, 10.262], [13.89, 2.615, 13.041], [0.805, 11.233, 12.462], [5.233, 1.436, 12.043], [8.407, 6.641, 7.177], [14.614, 14.388, 0.545], [4.134, 9.679, 4.117], [14.625, 2.022, 5.874], [10.184, 9.854, 13.723], [9.057, 6.197, 1.012], [9.364, 0.693, 12.357], [4.811, 5.881, 12.827], [5.599, 1.691, 9.326], [11.94, 5.908, 12.936], [2.495, 13.584, 9.884], [5.438, 0.231, 6.019], [8.854, 2.735, 7.206], [4.143, 1.085, 0.121], [3.085, 3.287, 6.288], [4.763, 5.838, 9.381], [14.106, 11.108, 3.059], [10.955, 13.859, 9.383], [2.44, 13.142, 2.534], [4.746, 12.955, 12.374], [14.379, 8.316, 9.803], [3.945, 6.885, 3.537], [10.395, 13.753, 14.068], [0.314, 4.494, 9.413], [11.093, 14.947, 5.44], [1.312, 8.667, 0.691], [4.451, 3.725, 3.211], [7.494, 10.016, 1.636], [6.225, 8.418, 7.169], [12.987, 7.451, 1.923], [8.032, 3.393, 9.898], [7.313, 0.227, 15.049], [1.829, 13.047, 5.784], [1.396, 2.077, 0.578], [6.518, 7.416, 0.994], [14.796, 11.465, 0.397], [2.47, 0.377, 3.941], [2.975, 13.703, 14.946], [11.506, 1.339, 10.514], [13.776, 13.669, 8.701], [3.635, 10.148, 0.37], [10.58, 4.791, 10.274], [6.612, 12.051, 14.199], [2.324, 7.366, 12.74], [12.703, 13.126, 12.681], [6.919, 9.457, 4.47], [7.611, 4.297, 12.887], [8.134, 14.922, 6.9], [3.304, 9.778, 9.383], [0.722, 10.474, 6.417], [0.454, 0.701, 12.118], [5.522, 12.892, 2.844], [7.804, 12.033, 6.935], [10.205, 9.039, 4.686], [1.037, 9.134, 3.486], [7.959, 14.311, 10.531], [11.388, 11.845, 2.022], [7.062, 9.659, 10.671], [13.493, 6.896, 5.629], [8.311, 5.933, 4.442], [11.952, 4.43, 0.96], [13.224, 7.919, 14.404], [5.41, 4.021, 0.644], [0.312, 4.888, 12.818], [10.572, 10.908, 9.579], [5.055, 12.877, 8.897], [11.609, 3.849, 3.716], [8.285, 1.764, 3.381], [13.651, 14.151, 4.742], [2.166, 7.322, 6.672], [6.369, 8.474, 13.191], [1.952, 0.608, 8.262], [1.398, 4.789, 0.402], [13.185, 11.0, 6.425], [3.149, 3.319, 12.378], [8.453, 13.058, 2.627], [11.034, 1.92, 0.045]]}}, "structure_relaxed_by_dft": {"cubic_cell_side_angstrom": 15.48, "positions_angstrom": {"Sb": [[8.408, 2.613, 0.672], [14.681, 0.903, 9.896], [3.072, 3.423, 9.423], [9.393, 7.396, 13.416], [10.331, 8.97, 2.288], [12.709, 8.723, 7.712], [8.636, 12.085, 12.119], [3.334, 10.227, 12.588], [0.799, 4.907, 6.396], [0.861, 11.335, 9.486], [12.24, 10.15, 12.074], [5.891, 12.729, 5.825], [7.096, 3.842, 4.956], [10.422, 12.343, 4.731], [4.894, 6.132, 6.725], [2.087, 7.391, 9.471], [14.241, 2.863, 3.1], [5.447, 0.691, 3.488]], "Te": [[12.918, 15.258, 2.48], [12.344, 5.546, 7.974], [0.251, 5.437, 2.918], [12.393, 2.617, 6.909], [9.503, 7.566, 10.609], [14.327, 2.213, 13.816], [0.842, 11.693, 12.344], [5.504, 2.214, 12.24], [8.243, 6.61, 7.252], [14.954, 14.642, 0.594], [3.883, 9.948, 3.904], [14.979, 2.074, 5.775], [10.131, 10.057, 14.062], [8.688, 5.621, 1.253], [9.785, 0.549, 12.269], [4.538, 6.2, 13.034], [5.785, 2.036, 9.485], [12.082, 6.319, 13.588], [2.935, 14.155, 10.2], [5.709, 0.287, 6.373], [9.232, 3.155, 7.439], [4.706, 0.885, 0.227], [3.386, 3.461, 6.489], [4.743, 6.049, 9.555], [14.772, 11.291, 2.837], [11.382, 13.803, 9.548], [1.355, 13.621, 3.328], [4.766, 13.276, 12.989], [14.699, 8.932, 9.787], [4.262, 7.262, 3.259], [10.975, 14.125, 14.014], [0.342, 4.678, 9.207], [11.446, 15.321, 5.577], [1.365, 8.63, 0.314], [4.73, 3.961, 3.267], [7.372, 10.119, 1.741], [6.361, 8.744, 7.416], [12.941, 7.625, 2.406], [8.446, 3.626, 10.134], [7.408, 0.043, 15.183], [1.956, 12.874, 5.963], [1.747, 1.851, 1.208], [6.161, 7.62, 1.113], [14.583, 11.915, 0.102], [2.741, 0.299, 4.712], [3.314, 13.6, 15.279], [11.705, 1.375, 10.429], [14.06, 13.834, 8.716], [3.517, 10.346, 0.117], [10.914, 5.045, 10.676], [6.891, 12.157, 14.439], [2.02, 7.637, 12.644], [13.103, 12.813, 12.721], [6.686, 9.905, 4.744], [7.16, 4.287, 13.145], [8.55, 0.351, 7.056], [3.405, 10.004, 9.357], [0.583, 10.406, 6.25], [0.292, 0.25, 12.426], [5.94, 13.394, 3.06], [8.521, 12.738, 6.928], [10.086, 9.414, 5.063], [1.025, 9.128, 3.091], [7.538, 14.36, 10.648], [11.449, 11.567, 1.773], [7.208, 9.89, 10.905], [13.76, 6.908, 5.782], [8.58, 6.216, 4.45], [11.721, 4.609, 1.205], [13.479, 8.116, 15.208], [5.72, 3.927, 0.658], [0.034, 4.641, 13.658], [10.82, 11.002, 9.713], [5.34, 13.134, 9.221], [11.777, 3.886, 3.961], [8.449, 1.808, 3.441], [13.962, 14.291, 4.924], [2.334, 7.455, 6.471], [6.153, 8.745, 13.34], [1.884, 0.659, 8.512], [1.798, 4.493, 0.777], [13.349, 11.159, 6.23], [2.934, 3.528, 12.628], [8.956, 12.897, 2.352], [11.277, 2.082, 0.087]]}}, "run_times": ["melt and quench on a learned NEP in LAMMPS, and an anneal on PET-MAD-S 1.6, 6 runs (97 to 104 atoms): 855 to 1,408 s each on 4 vCPUs (AMD EPYC).", "r²SCAN+rVV10 relaxation in VASP, 5 runs (97 to 104 atoms): 1,064 to 3,401 s each on 16 vCPUs (AMD EPYC, Intel Xeon).", "r²SCAN response to a field in VASP, with no result, 2 runs: 93 to 121 s each on 16 vCPUs (AMD EPYC).", "r²SCAN+rVV10 elastic constants in VASP, 4 runs (97 to 104 atoms): 1,480 to 2,148 s each on 16 vCPUs (AMD EPYC, Intel Xeon).", "HSE06 levels in VASP, 3 runs (97 to 104 atoms): 201 to 358 s each on 16 vCPUs (AMD EPYC, Intel Xeon).", "r²SCAN optical spectrum in VASP, 3 runs (97 to 104 atoms): 428 to 1,022 s each on 16 vCPUs (AMD EPYC, Intel Xeon).", "r²SCAN response to a field in VASP (97 atoms): 4,375 s on 16 vCPUs (Intel Xeon).", "r²SCAN+rVV10 force constants in VASP (97 atoms): 695 s on 16 vCPUs (AMD EPYC).", "r²SCAN+rVV10 elastic constants in VASP, with no result: 444 s on 16 vCPUs (AMD EPYC)."]}